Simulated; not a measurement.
{"formula": "Sc2NiGe2", "space_group": "P4/mbm", "property": "optical response and colour of a metal", "method": {"name": "r²SCAN", "program": "dft", "known_error": "In our tests on 21 metals, its reflectance near 633 nm missed the measured one by 4 percentage points in the median, but by 19 to 28 in copper, TiN and AuAl₂, and in an earlier test by 38 in VN."}, "notes": ["The spectrum is that of independent particles, without local fields or spin–orbit coupling. The free electrons' damping isn't calculated, but taken as 0.1 eV. The transitions between bands are smeared by 0.1 eV, and their lifetimes, which would smooth peaks and dips, are left out.", "A reflectance is a flat surface's at normal incidence, and the colour is that of its mirror reflection in daylight. They and ε are means over polarisations. The film is free-standing and has that mean ε, and the sunlight is AM1.5G. The sphere is far smaller than the wavelength, and a value for a range is a mean over photon energy.", "The lowest plasmon is taken as the first energy at which ε₁ rises through zero with an ε₂ under 2, or under 5 if that zero is sharp. The strongest peak of energy loss can lie far higher. Over 8 eV ε₁ often grazes zero, so the plasmon can be many eV wide, and another zero could have counted. Its energy hasn't been tested against measurement."], "caution": "The crystal's structure or ground state is in some doubt; see the notes after the results.", "structure": {"cell": {"a": 6.326, "c": 4.205}, "sites": [["Sc", "4g", 0.1699, 0.6699, 0], ["Ni", "2b", 0, 0, 0.5], ["Ge", "4h", 0.3572, 0.8572, 0.5]], "relaxed_in": "r²SCAN", "starting_structure": "a calculated one from the Alexandria database"}, "values": {"unscreened_plasma_energy_of_free_electrons_eV": 2.36, "least_unscreened_plasma_energy_over_polarisations_eV": 2.21, "polarisation_of_plasmon_and_onset": "along c", "lowest_plasmon_eV": 16.36, "interband_onset_eV": null, "reflectance_percent": {"450 nm": 47, "550 nm": 48, "633 nm": 49, "650 nm": 49}, "permittivity_at_633_nm": {"ε1": 9.3, "ε2": 21}, "interband_ε2": {"0.5 eV": 44, "0.75 eV": 28, "1 eV": 27, "1.25 eV": 20, "1.5 eV": 20, "2 eV": 21, "3 eV": 13, "5 eV": 9.2}, "colour_CIELAB": {"L*": 75, "a*": -1, "b*": 1, "C*": 1}, "sunlight_absorbed_by_an_opaque_piece_percent": 49, "daylight_through_a_10_nm_film_percent": 21, "width_of_hyperbolic_range_eV": 0.0, "absorption_of_a_small_sphere_in_water_um2_per_um3": {"400 to 700 nm": 13, "700 to 1350 nm": 5.3}, "mean_interband_ε2_from_800_to_2500_nm": 27}, "ground_state": {"method": "r²SCAN", "program": "dft", "energy_above_hull_meV_per_atom": 93, "magnetic_order": "none"}, "notes_on_the_results": {"notes": ["The free electrons' plasma energy is 2.36 eV (2.2 across c and 2.6 along c). The plasmon is given for light polarised along c, where the crystal conducts best. That polarisation's ε₁ first rises through zero at 0.56 eV, but with an ε₂ of 31 that is too damped to count as a plasmon. The lowest zero that is sharp, or has little loss, is the plasmon at 16.36 eV.", "For light polarised along c, the ε₂ of the transitions between bands is already over 1 at 0.3 eV, the lowest energy that is looked at, so no onset is given. A clear window, in which it stays under 1 just above the plasmon, is looked for only where the plasmon lies under 5 eV.", "At 633 nm, by axis, ε is 13 + 26i across c and 1.2 + 10i along c. Depending on the polarisation, it reflects 53% across c and 40% along c, a contrast of 13 points.", "The absorption of a small sphere of it in water has no strong, clear peak between 0.5 and 5 eV, but rises to 53 μm² per μm³ by 5 eV. The sphere's plasmon needs ε₁ near −3.5 and a small ε₂.", "From 2.43 eV to 5.70 eV, ε₁ is negative for one polarisation and positive for another, and that is the widest of several such stretches. But to count as hyperbolic it has to be larger in size than ε₂ in both, and no such range is 0.05 eV wide. Within that stretch it comes nearest at 3.44 eV, where ε is −3.1 + 13i across c and 6.8 + 11i along c.", "The remaining notes are on the crystal's structure and ground state.", "Another structure of this formula, one from OQMD in space group C2/m, lies 80 meV per atom below the crystal."]}, "run_times": {"this_property": ["r²SCAN single point with independent-particle optics (10 atoms, 350 k-points, 175-point k-mesh for the optics, 151 bands, k·p interpolation between the k-points): 82 s on 4 vCPUs (Intel Xeon)."]}}